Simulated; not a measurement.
{"formula": "Ta2WCu", "space_group": "P4/mmm", "property": "optical response and colour of a metal", "method": {"name": "r²SCAN", "program": "dft", "known_error": "In our tests on 21 metals, its reflectance near 633 nm missed the measured one by 4 percentage points in the median, but by 19 to 28 in copper, TiN and AuAl₂, and in an earlier test by 38 in VN."}, "notes": ["The spectrum is that of independent particles, without local fields or spin–orbit coupling. The free electrons' damping isn't calculated, but taken as 0.1 eV. The transitions between bands are smeared by 0.1 eV, and their lifetimes, which would smooth peaks and dips, are left out.", "A reflectance is a flat surface's at normal incidence, and the colour is that of its mirror reflection in daylight. They and ε are means over polarisations. The film is free-standing and has that mean ε, and the sunlight is AM1.5G. The sphere is far smaller than the wavelength, and a value for a range is a mean over photon energy.", "r²SCAN puts the filled d bands of Cu too high, so any transitions from them begin too low, in a true metal by some tenths of an eV.", "The lowest plasmon is taken as the first energy at which ε₁ rises through zero with an ε₂ under 2, or under 5 if that zero is sharp. The strongest peak of energy loss can lie far higher. Over 8 eV ε₁ often grazes zero, so the plasmon can be many eV wide, and another zero could have counted. Its energy hasn't been tested against measurement."], "values": {"unscreened_plasma_energy_of_free_electrons_eV": 4.73, "least_unscreened_plasma_energy_over_polarisations_eV": 4.51, "polarisation_of_plasmon_and_onset": "along c", "lowest_plasmon_eV": 15.67, "interband_onset_eV": null, "reflectance_percent": {"450 nm": 53, "550 nm": 52, "633 nm": 60, "650 nm": 60}, "permittivity_at_633_nm": {"ε1": -1.9, "ε2": 27}, "interband_ε2": {"0.5 eV": 47, "0.75 eV": 31, "1 eV": 29, "1.25 eV": 32, "1.5 eV": 32, "2 eV": 25, "3 eV": 18, "5 eV": 14}, "plasmonic_quality_−ε1/ε2_at_633_nm": 0.07, "colour_CIELAB": {"L*": 78, "a*": 5, "b*": 1, "C*": 5}, "sunlight_absorbed_by_an_opaque_piece_percent": 41, "daylight_through_a_10_nm_film_percent": 21, "width_of_hyperbolic_range_eV": 0.0, "absorption_of_a_small_sphere_in_water_um2_per_um3": {"400 to 700 nm": 12, "700 to 1350 nm": 4.2}, "mean_interband_ε2_from_800_to_2500_nm": 33}, "structure": {"cell": {"a": 3.254, "c": 6.019}, "sites": [["Ta", "2g", 0, 0, 0.2529], ["W", "1c", 0.5, 0.5, 0], ["Cu", "1d", 0.5, 0.5, 0.5]], "relaxed_in": "r²SCAN", "starting_structure": "a calculated one from the Alexandria database"}, "ground_state": {"method": "r²SCAN", "program": "dft", "energy_above_hull_meV_per_atom": 94, "magnetic_order": "none"}, "notes_on_the_results": {"notes": ["The free electrons' plasma energy is 4.73 eV (4.5 across c and 5.1 along c). The plasmon is given for light polarised along c, where the crystal conducts best. That polarisation's ε₁ first rises through zero at 1.00 eV, but with an ε₂ of 22 that is too damped to count as a plasmon. The lowest zero that is sharp, or has little loss, is the plasmon at 15.67 eV.", "For light polarised along c, the ε₂ of the transitions between bands is already over 1 at 0.3 eV, the lowest energy that is looked at, so no onset is given. A clear window, in which it stays under 1 just above the plasmon, is looked for only where the plasmon lies under 5 eV.", "At 633 nm, by axis, ε is −5.0 + 26i across c and 4.3 + 29i along c. Depending on the polarisation, it reflects 61% across c and 57% along c, a contrast of 4 points.", "The absorption of a small sphere of it in water has no strong, clear peak between 0.5 and 5 eV, but rises to 37 μm² per μm³ by 5 eV. The sphere's plasmon needs ε₁ near −3.5 and a small ε₂.", "From 2.93 eV to 3.72 eV, ε₁ is negative for one polarisation and positive for another, and that is the widest of several such stretches. But to count as hyperbolic it has to be larger in size than ε₂ in both, and no such range is 0.05 eV wide. Within that stretch it comes nearest at 3.60 eV, where ε is −0.92 + 14i across c and 5.3 + 17i along c."]}, "run_times": {"this_property": ["r²SCAN single point with independent-particle optics (4 atoms, 968 k-points, 484-point k-mesh for the optics, 65 bands, k·p interpolation between the k-points): 40 s on 4 vCPUs (AMD EPYC)."]}}